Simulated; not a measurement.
{"formula": "RhTeCl", "space_group": "C2/m", "property": "lattice thermal conductivity", "of": {"temperature_K": 300}, "method": {"name": "the phonons' Boltzmann equation with three-phonon, four-phonon and isotope scattering, and wave-like tunnelling between branches, on forces from r²SCAN+rVV10", "program": "The DFT code, phono3py 4.13 and FourPhonon 1.3, with our own scripts for the force constants", "known_error": "In our test of r²SCAN+rVV10 near 300 K on 14 crystals of layers or chains, and none of molecules, it was typically a factor of 1.4 from the measured value, and mostly too high."}, "notes": ["The crystal is taken as perfectly ordered, and any mixing of its elements on one kind of site, as in a solid solution, would usually lower the conductivity, and greatly if their masses differ widely.", "The conductivity is a mean over directions, for the perfect lattice as it is at 0 K, whether or not that survives to this temperature.", "The force constants were fitted to the forces in 244 randomly displaced supercells, with Born charges found by perturbation theory with r²SCAN.", "Across weak bonds the value is the least sure: in three layered crystals, other random supercells moved it by 11 to 24%, and the ratio of the best direction to the worst by up to 37%.", "The strongest bonds set the cubic forces' share, which says little of a loosely held atom.", "The carriers' medians are weighted by the heat that each mode carries, and that of the free path needn't be the product of the other two. These medians follow whichever modes still carry the heat, so more scattering can raise them.", "The carriers' speed along a direction is only its part that way, and the figures that name no direction are of the mean.", "Branches are counted from the lowest at each wavevector.", "The phonons' mesh has 2,090 wavevectors, and a listed mode's share of the heat is that of all its equivalent wavevectors together. The modes nearest Γ also stand for the longer waves that the mesh misses, so their shares, and those of the lowest frequencies, depend on the mesh.", "Tunnelling between branches is in the conductivity, and is left out of the shares of the heat and of the medians.", "The grains' walls are taken to scatter every phonon. The values by axis within one grain include tunnelling.", "Wavevectors q are in the reciprocal axes of the conventional cell.", "The values leave out spin–orbit coupling."], "caution": "The crystal's structure or ground state is in some doubt; see the notes after the results.", "structure": {"cell": {"a": 13.031, "b": 3.665, "c": 6.661, "beta": 118.63}, "sites": [["Rh", "4i", 0.2485, 0, 0.2532], ["Te", "4i", 0.3664, 0, 0.0348], ["Cl", "4i", 0.1316, 0, 0.464]], "relaxed_in": "r²SCAN+rVV10", "starting_structure": "a calculated one from the Materials Project"}, "values": {"conductivity_W_per_m_K": 9.0, "conductivity_by_axis_W_per_m_K": {"a": 3.1, "b": 16, "c": 9.8}, "principal_conductivities_W_per_m_K": [1.1, 9.8, 16], "isotopically_pure_conductivity_W_per_m_K": 9.2, "conductivity_in_100_nm_grains_W_per_m_K": 5.9, "conductivity_by_axis_within_one_100_nm_grain_W_per_m_K": {"a": 2.0, "b": 11, "c": 6.1}, "frequency_below_which_heat_is_carried_in_100_nm_grains_cm-1": {"50%": 63, "90%": 111}, "percent_of_heat_by_the_lowest_three_branches_in_100_nm_grains": 73, "lattice_thermal_diffusivity_mm2_per_s": 5.4, "isochoric_heat_capacity_MJ_per_m3_K": 1.68, "heat_carriers": {"median_free_path_nm": 38, "median_speed_km_per_s": 2.0, "median_lifetime_ps": 17, "percent_of_heat_capacity_that_carries_half_the_heat": 4.6}, "heat_carriers_along_the_best_direction": {"median_speed_km_per_s": 1.8, "median_lifetime_ps": 16, "percent_of_heat_capacity_that_carries_half_the_heat": 3.8}, "heat_carriers_along_the_worst_direction": {"median_speed_km_per_s": 0.75, "median_lifetime_ps": 30, "percent_of_heat_capacity_that_carries_half_the_heat": 0.59}, "frequency_below_which_heat_is_carried_cm-1": {"50%": 56, "90%": 100}, "percent_of_heat_by_frequency_cm-1": {"0 to 20": 11, "20 to 40": 20, "40 to 60": 26, "60 to 80": 21, "80 to 100": 11, "100 to 120": 4, "120 to 140": 3, "over 140": 3}, "percent_of_heat_by_branch": {"1": 22, "2": 26, "3": 32, "4": 9, "5": 7, "6": 2, "7 to 18": 3}, "modes_that_carry_the_most_heat": [{"branch": 3, "at": "q = (0, 1/19, 0)", "equivalent_wavevectors": 2, "frequency_cm-1": 19, "speed_km_per_s": 4.0, "lifetime_ps": 210, "percent_of_heat": 2.0}, {"branch": 3, "at": "q = (0, 0, 1/11)", "equivalent_wavevectors": 2, "frequency_cm-1": 19, "speed_km_per_s": 4.0, "lifetime_ps": 150, "percent_of_heat": 1.5}, {"branch": 2, "at": "q = (0, 1/19, 1/11)", "equivalent_wavevectors": 4, "frequency_cm-1": 15, "speed_km_per_s": 2.4, "lifetime_ps": 210, "percent_of_heat": 1.3}, {"branch": 3, "at": "q = (1/5, 1/19, −1/11)", "equivalent_wavevectors": 4, "frequency_cm-1": 26, "speed_km_per_s": 3.9, "lifetime_ps": 74, "percent_of_heat": 1.2}, {"branch": 3, "at": "q = (0, 1/19, 1/11)", "equivalent_wavevectors": 4, "frequency_cm-1": 27, "speed_km_per_s": 3.9, "lifetime_ps": 54, "percent_of_heat": 0.9}, {"branch": 3, "at": "q = (1/5, 1/19, 0)", "equivalent_wavevectors": 4, "frequency_cm-1": 22, "speed_km_per_s": 3.6, "lifetime_ps": 61, "percent_of_heat": 0.9}, {"branch": 3, "at": "q = (1/5, 0, −1/11)", "equivalent_wavevectors": 2, "frequency_cm-1": 21, "speed_km_per_s": 4.0, "lifetime_ps": 75, "percent_of_heat": 0.8}, {"branch": 2, "at": "q = (1/5, 1/19, −1/11)", "equivalent_wavevectors": 4, "frequency_cm-1": 17, "speed_km_per_s": 2.4, "lifetime_ps": 100, "percent_of_heat": 0.7}], "heat_capacity_weighted_anharmonic_linewidth_percent_of_frequency": 0.89, "cubic_forces_at_classical_thermal_displacements_percent_of_harmonic": 17, "four_phonon_percent_of_heat_carrying_phonons_scattering": 4, "tunnelling_percent_of_conductivity": 1}, "ground_state": {"method": "r²SCAN+rVV10", "program": "dft", "energy_above_hull_meV_per_atom": 0, "magnetic_order": "none"}, "notes_on_the_results": {"notes": ["The direction of the lowest principal value lies along the normal to b and c.", "The conductivity would be 6% higher without four-phonon scattering, and 10% lower in the relaxation-time approximation.", "Our own correction for the longest sound waves, which phono3py's mesh samples poorly, gives 5% of the conductivity.", "By the fitted force constants, the lowest optical mode at Γ is 83 cm⁻¹, with 50% of its kinetic energy on Te and 42% on Rh; and the lowest mode of the waves that double the cell, at the zone-boundary point q = (1, 0, 0), is 24 cm⁻¹, moving the atoms mostly along b, with 50% of its kinetic energy on Te and 40% on Rh. Under 40 cm⁻¹ the fit can be off by tens of cm⁻¹, and can hide a weak instability. A mode can be low because its atoms are heavy, so these shares needn't show which atom is held most loosely.", "A separate calculation of its harmonic spectrum, by frozen waves, found no imaginary mode at its own wavevectors.", "The remaining notes are on the crystal's structure and ground state.", "In our tests on compounds of Rh, Ir, Pd, Pt or Au with oxygen or a halogen, so narrow a gap in r²SCAN+rVV10 was typically 45 to 65% narrower than HSE06's, which may itself be too wide."]}, "run_times": {"this_property": ["Drawing of randomly displaced supercells: 1 s on 4 vCPUs (Intel Xeon).", "r²SCAN+rVV10 single point, 122 runs: from 5 s (24 atoms, 15 k-points) to 23 s (30 atoms, 32 k-points) on 16 vCPUs (AMD EPYC), summing to 19 min.", "r²SCAN+rVV10 single point, 126 runs: from 12 s (18 atoms, 12 k-points) to 28 s (24 atoms, 12 k-points) on 4 vCPUs (AMD EPYC), summing to 38 min.", "r²SCAN DFPT permittivity and Born charges with their ground state (6 atoms, 200 k-points, further k-points of its own for the field's response): 39 s on 16 vCPUs (AMD EPYC).", "phono3py and FourPhonon, phonon Boltzmann transport with three-phonon scattering and randomly sampled four-phonon processes, after a fit of force constants to given forces (6 atoms, 2,090 three-phonon q-points): 5.5 min on 16 vCPUs (AMD EPYC).", "Together these used 9.3 vCPU-hours."]}}